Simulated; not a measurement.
{"formula": "Cr3MnIr12", "space_group": "P4/mmm", "property": "plasma frequency and Fermi velocity", "method": {"name": "r²SCAN", "program": "The DFT code and BoltzTraP2 26.3.1", "known_error": "In our tests on 28 metals, its plasma frequencies missed the measured ones by 13% in the median and were mostly too high, most of all in the magnets Fe and FeSn, at 1.7 and 2.6 times the measured."}, "notes": ["BoltzTraP2 interpolated the bands from 4075 irreducible k-points. The sums over the Fermi surface are at 300 K, without spin–orbit coupling. The plasma frequency is Drude's, unscreened. All electrons are taken to have one mean free path λ, which isn't calculated. Correlations that make electrons heavier are left out.", "These are the figures of the magnetic order that is given, and can change much with that order.", "The remaining notes are on the crystal's structure and ground state.", "r²SCAN puts the magnetic metals Cr, Fe and Co too low in energy beside many of their compounds, so one that has been made can seem unstable, most of all where that element is among its competing phases.", "r²SCAN can give a metal moments that are too large, or that the real one lacks, and can choose the wrong order."], "values": {"plasma_frequency_eV": 5.72, "rms_fermi_velocity_1e5_m_per_s": 5.05, "resistivity_times_mean_free_path_1e-16_ohm_m2": 8.35, "lowest_plasma_frequency_eV": 5.02, "highest_plasma_frequency_eV": 6.04, "resistivity_times_mean_free_path_along_best_axis_1e-16_ohm_m2": 7.42, "resistivity_times_mean_free_path_along_worst_axis_1e-16_ohm_m2": 11.1, "spin_polarisation_of_current_percent": 16}, "structure": {"cell": {"a": 3.806, "c": 15.241}, "sites": [["Cr", "1a", 0, 0, 0], ["Cr", "2g", 0, 0, 0.2516], ["Mn", "1b", 0, 0, 0.5], ["Ir", "1c", 0.5, 0.5, 0], ["Ir", "1d", 0.5, 0.5, 0.5], ["Ir", "2h", 0.5, 0.5, 0.249], ["Ir", "4i", 0, 0.5, 0.1245], ["Ir", "4i", 0, 0.5, 0.3728]], "relaxed_in": "r²SCAN", "starting_structure": "a calculated one from the Alexandria database"}, "ground_state": {"method": "r²SCAN", "program": "dft", "energy_above_hull_meV_per_atom": 1, "magnetic_order": "ferromagnetic"}, "notes_on_the_results": {"notes": ["The plasma frequency is 6.04 eV in the ab plane and 5.02 along c, with a root mean square of 5.72.", "The resistivity times λ is 7.42 × 10⁻¹⁶ Ω m² in the ab plane and 11.1 along c, with a harmonic mean of 8.35.", "The mean plasma frequency is 4.36 eV for the majority spin and 3.70 eV for the minority spin, which add in squares. In these sums the two spins have 0.48 and 0.19 states per eV and atom, with root-mean-square velocities of 4.55 and 6.11 × 10⁵ m/s. With one relaxation time, the current's spin polarisation is 16%, in favour of the majority spin."]}, "run_times": {"this_property": ["r²SCAN single point with band energies, 36 runs (16 atoms, 972 k-points, spin-polarised): from 35 s (bands at 98 k-points) to 2.6 min (bands at 160 k-points) on 16 vCPUs, summing to 49 min.", "BoltzTraP2, band interpolation and Boltzmann transport, 5 runs (16 atoms): from 9 s (37 bands, 45 irreducible k-points) to 31 s (38 bands, 1,539 irreducible k-points) on 4 vCPUs (Intel Xeon), summing to 87 s.", "BoltzTraP2, band interpolation and Boltzmann transport (16 atoms, 39 bands, 4,075 irreducible k-points): 1.9 min on 32 vCPUs (AMD EPYC).", "Together these used 14 vCPU-hours."]}}